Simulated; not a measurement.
{"formula": "Ba2LaTaO6", "space_group": "C2/m", "property": "point defect", "of": {"defect": "Mg on La's site"}, "method": {"name": "HSE06 supercell at one k-point, with the atoms held where r²SCAN left them after a search in PBEsol, and corrected for its size", "program": "VASP 6.6.1, with our DFT code for the band gap and the permittivities, and pydefect 0.10.1 for the correction", "known_error": "Only two deep acceptors' levels were checked, which were 0.06 and 0.13 eV deeper than measured; it binds localised holes less deeply than our study in r²SCAN, by up to 2 eV in the widest gaps."}, "notes": ["Charges from +1 to −1 were calculated, in a supercell of 60 atoms whose images lie 10.5 Å apart. There, at one mean-value k-point, away from Γ, VASP relaxed eleven defect structures with PBEsol, and then, with r²SCAN, the best at each charge that the defect held. A relaxation stops, often at its first step in the second functional, once it is predicted to gain under 4 meV more in the first or 8 meV in the second, and that gain is counted. One that runs out of steps may have up to 50 meV left. The size correction (after Kumagai and Oba) uses a static permittivity of 30 to 48 by axis.", "VASP then ran HSE06 on four of the defect's structures and on the perfect cell, with the atoms held. Those are the states that were stable in r²SCAN or might become so, and the hybrid hasn't tested any other charge. The valence-band top is the perfect cell's highest level, moved by r²SCAN's step from its k-point to the true top, and the gap of 5.1 eV is HSE06's by our DFT code. These values leave out spin–orbit coupling, which hardly changes the ground state's gap.", "This Mg has no valence electron left to give once the defect's charge is −1, so at +1 the further holes are on the host's atoms. Only the nearest neighbours are listed, so longer bonds may be left out.", "In such a compound of Ta, HSE06's gap may be too wide as well as too narrow, and the levels' depths err with it.", "The remaining notes are on the crystal's structure and ground state.", "In a wide-gap oxide of Ti, V, Nb, Ta, Mo or W, the gap in r²SCAN is typically 0 to 15% below the measured edge of absorption, by our tests."], "caution": "Some of these results are doubtful; see the notes after them.", "values": {"host_band_gap_eV": 5.1, "stable_charges": [1, -1], "transition_levels": [{"charges": "+1/-1", "above_valence_band_eV": 1.01, "below_conduction_band_eV": 4.08}]}, "structure": {"cell": {"a": 10.533, "b": 6.094, "c": 6.169, "beta": 125.14}, "sites": [["Ba", "4i", 0.2479, 0, 0.7412], ["La", "2a", 0, 0, 0], ["Ta", "2d", 0, 0.5, 0.5], ["O", "4i", 0.2738, 0, 0.2023], ["O", "8j", 0.0394, 0.269, 0.3145]], "relaxed_in": "r²SCAN", "starting_structure": "a calculated one from the Materials Project"}, "ground_state": {"method": "r²SCAN", "program": "our DFT code", "energy_above_hull_meV_per_atom": 0, "magnetic_order": "none"}, "notes_on_the_results": {"notes": ["As the Fermi level rises through the gap, the defect's charge goes from +1 to −1. (+1/−1) lies 1.01 eV above the valence-band top and 4.08 eV below the conduction-band bottom. It takes more than one electron at once (negative U), and there the charge 0 lies 0.11 eV higher.", "Counting from the valence-band top, the study from r²SCAN's energies, in the same gap, has (+1/0) unsettled at 0.69 eV; (0/−1) at 1.14 eV. That study's energy at a charge of 0 isn't plain r²SCAN's, whose self-interaction tends to spread a carrier. The trapped hole's energy is taken from its orbital, as calculated in the same structure without that carrier.", "At a charge of −1, it has 6 O at 2.23 to 2.26 Å, where La had 6 O at 2.39 Å. At a charge of +1, it has 5 O at 2.04 to 2.36 Å, where La had 6 O at 2.39 Å (of which 1 O is now 2.73 Å away), and 2 O atoms have moved 0.7 to 0.8 Å off their sites, and two O have formed a bond of 1.53 Å.", "At a charge of +1, HSE06 leaves a force of 0.8 eV/Å, net of any in the perfect cell, on an atom, so that state might gain up to some tenths of an eV by relaxing. With self-interaction taken out, the study in r²SCAN traps a hole 1.14 eV from the valence-band top, at a charge of 0. Methods can differ by half an eV or more on such a carrier, even on one structure."]}, "run_times": {"this_property": ["Our DFT code, r²SCAN single point (10 atoms, 60 k-points): 7 s on 4 vCPUs (AMD EPYC).", "Our DFT code, HSE06 single point with band energies (10 atoms, 3×3×3 k-mesh, bands at 8 k-points): 31 s on 16 vCPUs (AMD EPYC).", "Our DFT code, r²SCAN single point with band energies (10 atoms, 5×5×5 k-mesh, bands at 4 k-points): 15 s on 4 vCPUs (Intel Xeon).", "Our DFT code, r²SCAN DFPT Γ-point phonons, permittivity and Born charges with their ground state (10 atoms, 60 k-points, further k-points of its own for the field's response): 18 s on 16 vCPUs (AMD EPYC).", "pydefect, finite-size charge corrections, 15 runs: 2 to 3 s each on 4 vCPUs, summing to 32 s.", "Its runs, timed or not, include those on the perfect crystal, and the semilocal search for the defect's structures."]}}